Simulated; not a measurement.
{"formula": "RbNaReBr6", "space_group": "P-31c", "property": "magnetic ground state among collinear orders", "method": {"name": "r²SCAN+rVV10", "program": "dft", "known_error": "On insulators without a U in our tests, it told rightly whether a magnet has a net moment or is an antiferromagnet in 124 of 135, missed measured ordered moments by 0.4 μB on average, and gave an order to 9 of 22 that really have none. Its competing phases and elements may have used any of our builds. Put on one zero, their energies agreed within 0.13 meV per atom in nine of ten, but about one magnetic run in fifty ended in another state."}, "notes": ["The moments are spins alone, and a site's is that within a sphere whose radius is about 0.4 of its atom's shortest bond. That holds only a third to three quarters of a 4d or 5d ion's spin.", "The values with spin–orbit coupling rest on a further run, with no atom moved and the spins started along c. All the others leave it out.", "Without a U, the gap in r²SCAN+rVV10 of a compound with moments on an open d shell can be several times too narrow.", "With spin–orbit coupling a gap in r²SCAN+rVV10 is usually too narrow, so it needn't be nearer the real one than the gap without.", "The magnetic orders were compared without spin–orbit coupling, which is strong on Re, and can change which is lowest.", "The nearest spins form triangles, whose three spins can't all be opposed. So a non-collinear order, which this search leaves out, may be lower."], "caution": "Some of these results are doubtful; see the notes after them.", "structure": {"cell": {"a": 7.188, "c": 13.988}, "sites": [["Rb", "2b", 0, 0, 0], ["Na", "2c", "1/3", "2/3", 0.25], ["Re", "2d", "2/3", "1/3", 0.25], ["Br", "12i", 0.0414, 0.3902, 0.6446]], "relaxed_in": "r²SCAN+rVV10", "starting_structure": "a calculated one from the Alexandria database"}, "values": {"magnetic_order": "antiferromagnetic", "kind_of_order_is_decided_in_this_method": true, "net_moment_μB_per_formula_unit": 0.0, "site_moments_μB": {"Re": [1.98, -1.98], "Br": [0.04, -0.04]}, "with_spin_orbit": {"sizes_of_spin_moments_μB": {"Re": 1.93}}, "without_it_on_the_same_k_points": {"sizes_of_spin_moments_μB": {"Re": 1.98}}, "list_of_orders": [{"order": "the ground state's order (spins opposed in 2/3 of the Re–Re pairs at 7.19 Å and 2/3 at 8.13 Å)", "energy_meV_per_magnetic_atom": -3.9}, {"order": "spins opposed in 2/3 of the Re–Re pairs at 7.19 Å and half at 8.13 Å", "energy_meV_per_magnetic_atom": -3.7}, {"order": "spins opposed in 2/3 of the Re–Re pairs at 7.19 Å and 1/3 at 8.13 Å", "energy_meV_per_magnetic_atom": -3.6}, {"order": "spins opposed in none of the Re–Re pairs at 7.19 Å and all at 8.13 Å", "energy_meV_per_magnetic_atom": -1.3}, {"order": "parallel spins", "energy_meV_per_magnetic_atom": 0}]}, "ground_state": {"method": "r²SCAN+rVV10", "program": "dft", "energy_above_hull_meV_per_atom": 70}, "notes_on_the_results": {"notes": ["By their coarse meshes of k-points, the list's energies can be several meV off.", "Spins are opposed in 2/3 of the Re–Re pairs at 7.19 Å and in 2/3 at 8.13 Å. The spins form alternating (110) layers, 3.6 Å apart. With its spins parallel, the net moment is 3.00 μB per formula unit, which counts the spin outside the spheres too.", "This is the lowest state found from seven collinear starts. The list's distances and energies, per Re, are from rougher runs with fewer k-points, on the structure relaxed from parallel spins. With the full k-points, and relaxed only where that promised a gain, this state lies 3.8 meV per Re below parallel spins. Relaxing this order promised next to no gain, so its structure is the one to which the parallel start relaxed. The list leaves out further states, from −0.6 up.", "The ground state's band edges weren't searched for again with spin–orbit coupling, so its gap with that may be too wide."]}}